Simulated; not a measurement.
{"material": "amorphous SiO₂/largely crystalline HfO₂ with an oxide layer of Pb", "family": "dipole layers between amorphous silica and largely crystalline hafnia", "design": {"dopant": "Pb", "codopant": null, "share": 50}, "added_cations_1e14_per_cm2": {"Pb": 7.26}, "method": "Learned potentials made this structure. NEP89 quenched the two films, and PET-MAD relaxed them, and then, with every mass set to 25 u, melted the middle of the stack at 5000 K, held it at 3200 K for 4.5 ps, cooled it to 1400 K in 9 ps and then to 100 K, and relaxed it. r²SCAN at 500 eV (PAW, Γ point, dipole correction) then relaxed it for up to 12 steps, towards 0.12 eV/Å. Atoms tagged 0 stayed where the potentials put them, and those tagged 2 moved as one body. The undoped stacks' and crystalline oxides' values were calculated beforehand in the DFT code, with the same PAW files. A threshold shift is the vacuum step of a blank, which is the same stack with a layer of HfO₂, less this stack's.", "check_against_measurements": "This method missed its check: for six elements, differences between mean shifts were 0.32 V off, where 0.25 was allowed and predicting no change gives 0.44. That supports a large change's direction, and not its size. The other quantities are unchecked. No measured shift was compared for Pb.", "limits": "There is no silicon channel, gate metal or fixed charge, and the layer was put at the interface by hand. The potentials have no explicit long-range electrostatics. PET-MAD's energies favour large dipoles more than r²SCAN's do, so it probably exaggerates differences between layers. The slab's free faces can set its gap. The melt's height is fixed by an assumed volume for each oxide, which the added thickness mostly repeats.", "note": "This is one small glass. Its step scatters from glass to glass by 0.6 to 1.2 V, depending on the layer, so only the mean of many is a prediction. A state's shares are as the DFT code divides it among the atoms, and another division would give other shares.", "zero_of_the_shifts": "The blank only adds HfO₂ to HfO₂, which should shift nothing, yet its vacuum step lies 0.26 ± 0.05 V from that of the stack with no layer, for an unknown cause. So the zero of these shifts is unsure by about that much, and those from the blank were mostly more negative than the measured ones.", "threshold_shift_of_all_cells_V": {"mean": -0.876, "standard_error": 0.071, "cells": 128, "mean_from_the_stack_with_no_layer": -0.611}, "r2SCAN": {"vacuum_step_hafnia_less_silica_eV": -0.062, "slab_gap_eV": 3.285, "highest_filled_state_shares": {"Si": 0.0, "O": 0.75, "Hf": 0.05, "Pb": 0.2}, "lowest_empty_state_shares": {"Si": 0.01, "O": 0.36, "Hf": 0.04, "Pb": 0.58}, "threshold_shift_V": -1.716, "largest_force_left_eV_per_angstrom": 0.063, "dopants": {"Pb": {"effective_coordination_number": 4.08, "oxygen_bond_angstrom": 2.39, "share_of_its_oxygens_on_Si": 0.07, "share_of_its_oxygens_on_Hf": 0.93}}, "Si_O_Si_bridges": 47, "oxygens_on_one_Si": 2, "O_O_bonds": 0}, "structure_from_the_learned_potentials": {"cell_angstrom": [10.5, 10.5, 30.0], "elements": "Si O O Si O O O O O O O O O O Si O O O O Si O Si O Si O O O Si O O Si O Si Si O O O O O Si O O Si Si Si Si Si O O O O O O Si Si O O O Si Si Si Si O O O O O O Si Si O O O O O Hf O O Hf Hf O O O Hf Hf O Hf O Hf O O Hf O O O O O O O O O O Hf Hf O Hf O Hf Hf Hf O O Hf O O O O O O O O Hf O O O O O O Hf O O Hf O Hf Hf O Hf O Hf Hf Hf O O O O O Pb O O O O Pb O O Pb Pb Pb Pb Pb Pb", "tags": "0110000011001011011111110101001001100110111010111110011011000011000001101222211212122212221112222212212111211111211122111211212112221111222121221111111111111111", "positions_angstrom": [[5.218, 5.362, 8.138], [1.153, 6.128, 12.043], [8.206, 3.91, 9.44], [4.324, 3.213, 6.249], [1.137, 1.319, 6.065], [6.629, 0.207, 6.267], [0.399, 10.289, 8.219], [4.559, 6.758, 7.579], [8.812, 8.726, 18.959], [2.449, 0.863, 12.507], [2.836, 3.386, 5.607], [2.194, 7.564, 6.795], [0.836, 8.066, 10.047], [7.838, 1.337, 8.385], [2.211, 3.049, 9.493], [7.667, 6.592, 9.477], [4.456, 1.588, 6.378], [9.208, 9.489, 9.992], [6.088, 6.574, 11.678], [8.979, 1.546, 12.482], [5.157, 5.34, 9.711], [4.648, 9.544, 9.488], [4.16, 10.041, 10.923], [5.031, 2.584, 10.998], [0.028, 6.51, 5.646], [8.938, 10.389, 12.593], [10.154, 7.907, 7.8], [0.179, 6.975, 11.08], [5.563, 3.87, 5.373], [4.366, 4.037, 7.672], [1.464, 2.071, 12.045], [4.326, 9.26, 6.426], [7.028, 4.199, 6.075], [8.789, 5.397, 9.148], [9.78, 7.904, 12.07], [3.38, 8.829, 8.791], [7.637, 2.713, 6.283], [5.751, 8.354, 9.596], [4.921, 1.557, 12.233], [1.472, 2.885, 6.344], [2.012, 4.588, 10.021], [7.392, 8.617, 11.478], [6.765, 7.5, 10.494], [0.607, 7.782, 6.477], [2.174, 4.961, 11.607], [0.201, 0.11, 6.598], [8.895, 9.169, 11.56], [5.444, 3.941, 11.855], [1.266, 2.088, 10.416], [0.042, 1.91, 12.759], [4.412, 9.814, 13.613], [1.792, 2.91, 7.935], [9.182, 0.542, 6.286], [5.054, 5.411, 11.308], [7.796, 2.347, 9.659], [9.522, 5.233, 7.696], [6.232, 2.301, 10.011], [3.716, 2.666, 10.052], [10.381, 8.952, 9.032], [7.81, 1.194, 6.783], [5.103, 0.162, 6.819], [3.623, 8.076, 7.366], [9.894, 5.829, 10.249], [8.655, 1.817, 10.906], [5.194, 0.178, 8.427], [0.514, 9.245, 5.762], [6.644, 5.122, 7.37], [0.252, 3.848, 5.87], [9.777, 5.136, 6.109], [3.965, 0.227, 12.395], [3.591, 5.705, 11.861], [8.309, 4.967, 5.387], [10.161, 1.645, 20.642], [5.43, 8.445, 22.802], [5.432, 5.726, 22.618], [1.934, 6.98, 24.2], [1.933, 5.726, 22.618], [4.053, 9.7, 20.843], [6.214, 6.305, 16.977], [5.428, 1.725, 24.191], [2.946, 8.317, 18.105], [3.678, 0.432, 24.556], [8.607, 0.567, 18.16], [7.179, 9.562, 23.088], [0.181, 4.317, 23.106], [1.928, 3.2, 22.809], [9.325, 6.939, 17.713], [7.177, 2.872, 24.625], [8.927, 1.725, 24.194], [8.93, 3.203, 22.813], [7.284, 4.445, 20.988], [1.742, 5.461, 20.358], [2.511, 7.324, 20.319], [7.179, 8.126, 24.622], [1.924, 0.476, 22.605], [8.934, 5.731, 22.624], [8.927, 0.478, 22.605], [1.932, 8.447, 22.802], [0.083, 4.426, 21.012], [0.178, 2.871, 24.627], [5.428, 0.474, 22.604], [6.677, 4.843, 15.747], [3.68, 4.315, 23.098], [1.128, 8.489, 19.222], [3.58, 1.625, 20.275], [4.321, 8.172, 19.639], [3.682, 8.128, 24.621], [1.621, 1.127, 20.4], [7.196, 9.473, 17.66], [8.916, 3.248, 20.554], [0.792, 2.467, 16.564], [3.575, 4.578, 20.864], [5.431, 6.978, 24.201], [5.845, 0.277, 18.634], [5.055, 7.488, 15.639], [7.572, 1.694, 20.449], [7.177, 0.43, 24.561], [3.684, 5.683, 24.573], [7.159, 9.702, 20.967], [2.025, 5.12, 18.327], [1.317, 0.061, 18.731], [3.681, 9.563, 23.084], [7.688, 5.999, 18.458], [7.869, 7.786, 16.527], [7.181, 5.683, 24.578], [1.512, 2.886, 19.346], [8.931, 8.449, 22.81], [0.241, 9.599, 20.877], [8.873, 0.019, 20.257], [5.431, 3.199, 22.806], [0.188, 5.684, 24.581], [1.927, 1.725, 24.193], [9.076, 3.447, 18.593], [5.432, 4.912, 20.152], [5.499, 0.939, 20.464], [6.456, 10.148, 15.939], [0.182, 9.565, 23.086], [0.176, 0.43, 24.561], [8.933, 6.982, 24.206], [0.39, 3.821, 17.822], [7.18, 4.317, 23.103], [0.094, 6.715, 19.505], [3.678, 2.872, 24.622], [0.185, 8.128, 24.62], [10.335, 5.483, 16.791], [5.592, 6.883, 20.37], [6.478, 8.584, 14.224], [8.034, 2.28, 13.514], [2.071, 3.563, 12.438], [5.703, 8.218, 18.112], [0.471, 8.174, 17.298], [6.21, 3.129, 14.414], [4.948, 5.301, 18.221], [5.594, 2.919, 19.462], [7.974, 7.085, 20.649], [0.09, 0.388, 16.741], [4.171, 9.517, 16.214], [7.129, 2.366, 17.779], [3.574, 2.92, 18.278], [2.08, 6.624, 16.588]]}, "structure_after_r2SCAN": {"cell_angstrom": [10.5, 10.5, 30.0], "elements": "Si O O Si O O O O O O O O O O Si O O O O Si O Si O Si O O O Si O O Si O Si Si O O O O O Si O O Si Si Si Si Si O O O O O O Si Si O O O Si Si Si Si O O O O O O Si Si O O O O O Hf O O Hf Hf O O O Hf Hf O Hf O Hf O O Hf O O O O O O O O O O Hf Hf O Hf O Hf Hf Hf O O Hf O O O O O O O O Hf O O O O O O Hf O O Hf O Hf Hf O Hf O Hf Hf Hf O O O O O Pb O O O O Pb O O Pb Pb Pb Pb Pb Pb", "tags": "0110000011001011011111110101001001100110111010111110011011000011000001101222211212122212221112222212212111211111211122111211212112221111222121221111111111111111", "positions_angstrom": [[5.218, 5.362, 8.138], [1.184, 6.157, 12.008], [8.178, 3.92, 9.43], [4.324, 3.213, 6.249], [1.137, 1.319, 6.065], [6.629, 0.207, 6.267], [0.399, 10.289, 8.219], [4.559, 6.758, 7.579], [8.363, 8.564, 18.771], [2.378, 0.904, 12.46], [2.836, 3.386, 5.607], [2.194, 7.564, 6.795], [0.846, 8.069, 10.03], [7.838, 1.337, 8.385], [2.225, 3.076, 9.488], [7.692, 6.618, 9.458], [4.456, 1.588, 6.378], [9.208, 9.484, 9.983], [6.154, 6.54, 11.659], [8.964, 1.57, 12.461], [5.181, 5.326, 9.707], [4.645, 9.547, 9.487], [4.114, 10.074, 10.883], [5.019, 2.562, 10.992], [0.028, 6.51, 5.646], [8.991, 10.411, 12.568], [10.154, 7.907, 7.8], [0.185, 6.979, 11.061], [5.563, 3.87, 5.373], [4.366, 4.037, 7.672], [1.423, 2.139, 12.032], [4.326, 9.26, 6.426], [7.028, 4.199, 6.075], [8.79, 5.398, 9.149], [9.777, 7.901, 12.044], [3.38, 8.829, 8.791], [7.637, 2.713, 6.283], [5.74, 8.352, 9.612], [4.866, 1.539, 12.224], [1.472, 2.885, 6.344], [2.084, 4.63, 9.991], [7.393, 8.642, 11.463], [6.784, 7.509, 10.49], [0.607, 7.782, 6.477], [2.218, 5.002, 11.582], [0.201, 0.11, 6.598], [8.898, 9.181, 11.56], [5.425, 3.918, 11.846], [1.235, 2.168, 10.403], [0.004, 2.012, 12.748], [4.232, 9.762, 13.544], [1.792, 2.91, 7.935], [9.182, 0.542, 6.286], [5.092, 5.4, 11.308], [7.797, 2.348, 9.661], [9.522, 5.233, 7.696], [6.241, 2.268, 10.036], [3.721, 2.646, 10.024], [10.381, 8.952, 9.032], [7.81, 1.194, 6.783], [5.103, 0.162, 6.819], [3.623, 8.076, 7.366], [9.911, 5.813, 10.24], [8.692, 1.816, 10.87], [5.194, 0.178, 8.427], [0.514, 9.245, 5.762], [6.644, 5.122, 7.37], [0.252, 3.848, 5.87], [9.777, 5.136, 6.109], [3.873, 0.231, 12.358], [3.632, 5.744, 11.848], [8.309, 4.967, 5.387], [9.642, 1.482, 20.452], [4.892, 8.267, 22.585], [4.893, 5.548, 22.4], [1.395, 6.803, 23.982], [1.394, 5.549, 22.4], [3.536, 9.502, 20.619], [5.716, 6.171, 16.801], [4.89, 1.547, 23.974], [2.438, 8.135, 17.884], [3.14, 0.254, 24.338], [8.115, 0.416, 18.007], [6.641, 9.385, 22.87], [-0.358, 4.14, 22.888], [1.389, 3.022, 22.592], [8.868, 6.732, 17.475], [6.638, 2.694, 24.408], [8.389, 1.547, 23.976], [8.392, 3.026, 22.595], [6.755, 4.279, 20.756], [1.217, 5.28, 20.139], [1.992, 7.142, 20.101], [6.641, 7.949, 24.404], [1.385, 0.299, 22.387], [8.396, 5.554, 22.406], [8.388, 0.3, 22.387], [1.394, 8.269, 22.584], [-0.44, 4.255, 20.793], [-0.36, 2.694, 24.409], [4.89, 0.296, 22.386], [6.272, 4.858, 15.458], [3.142, 4.137, 22.88], [0.613, 8.307, 19.004], [3.044, 1.407, 20.022], [3.803, 7.98, 19.423], [3.143, 7.951, 24.403], [1.081, 0.93, 20.199], [6.747, 9.309, 17.527], [8.407, 3.09, 20.344], [0.263, 2.241, 16.353], [3.037, 4.398, 20.655], [4.893, 6.801, 23.983], [5.346, 0.131, 18.413], [4.659, 7.409, 15.431], [7.046, 1.538, 20.213], [6.638, 0.253, 24.343], [3.145, 5.506, 24.355], [6.62, 9.542, 20.735], [1.527, 4.918, 18.114], [0.792, -0.128, 18.515], [3.143, 9.386, 22.866], [7.203, 5.849, 18.233], [7.417, 7.66, 16.329], [6.643, 5.506, 24.36], [0.988, 2.691, 19.124], [8.393, 8.272, 22.592], [-0.256, 9.437, 20.665], [8.367, -0.15, 20.088], [4.892, 3.021, 22.589], [-0.35, 5.507, 24.364], [1.388, 1.547, 23.975], [8.59, 3.3, 18.389], [4.888, 4.718, 19.951], [4.975, 0.757, 20.258], [6.107, 10.03, 15.788], [-0.356, 9.388, 22.868], [-0.363, 0.252, 24.344], [8.395, 6.804, 23.989], [-0.109, 3.627, 17.582], [6.642, 4.14, 22.886], [-0.42, 6.519, 19.26], [3.14, 2.695, 24.404], [-0.353, 7.95, 24.402], [9.848, 5.288, 16.546], [5.068, 6.693, 20.155], [6.292, 8.382, 14.19], [7.952, 2.268, 13.445], [2.084, 3.611, 12.418], [5.225, 8.067, 17.927], [-0.018, 7.989, 17.069], [6.064, 2.958, 14.402], [4.457, 5.129, 18.001], [5.035, 2.739, 19.287], [7.448, 6.883, 20.425], [-0.429, 0.163, 16.547], [3.812, 9.435, 15.971], [6.614, 2.169, 17.655], [3.031, 2.68, 18.048], [1.652, 6.466, 16.397]]}, "run_times": ["melt and quench of 2 cells with the learned potential PET-MAD, 64 runs (160 atoms): 1,930 to 5,071 s each on 4 vCPUs (AMD EPYC, Intel Xeon).", "r²SCAN relaxation, 128 runs (160 atoms): 90 to 915 s each on 16 vCPUs (AMD EPYC, Intel Xeon).", "HSE06 single point, 4 runs (160 atoms): 415 to 471 s each on 16 vCPUs (AMD EPYC)."]}